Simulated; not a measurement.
{"guest": "C", "face": "CoAl(110)", "about": "C in place of Al, from the face inwards. That bears on whether it gathers at the face of a growing film of CoAl, or is buried in it. The face was cut from the crystal with a = 2.84 Å, with Al and Co outermost. It's the face that NiAl and RhAl have lowest in rev-vdW-DF2, and its surface energy is 5% above that of CoAl's own lowest, (210), at the middle of the film's range of chemical potentials. In r²SCAN+rVV10 a thinner clean slab has a lower magnetic state, which isn't used.", "method": "Plane-wave PAW DFT in VASP 6.6.1, with its usual datasets at 450 eV. rev-vdW-DF2 made the structures, from the proposals of the learned potential PET-MAD. RPBE, BEEF-vdW and r²SCAN+rVV10 are single points on those, with all lengths scaled to each one's own lattice. The face is an ideal one, in a small cell with no other defect, and energies are electronic unless they say otherwise. The slab is Al36Co36, 10.1 Å thick with its lowest 24 atoms held, in a cell of 0.68 nm² by 23.5 Å. Its k-mesh is 3×3 for structures and 4×4 shifted for energies, which are extrapolated from a Gaussian smearing of 0.2 eV, and have a dipole correction. The slab's runs have no spin, and each state was tested for a magnet from one start in rev-vdW-DF2. Against rev-vdW-DF2's, lengths are +1.3% in RPBE, +0.7% in BEEF-vdW, -0.7% in r²SCAN+rVV10. The guest is counted from CH4 less 2 H2, in the gas, and the atom that it replaces from solid Al, which needn't be in equilibrium with this compound.", "search": "One Al atom was replaced in each of 3 of its planes. At each site, PET-MAD relaxed 32 starts up to 1.5 Å off the site, and DFT the lowest one or two that stayed within 2.4 Å of it and left the other atoms on theirs. Any structure in which whole planes of the film had slid was set aside, even if lower, since these values are for the unfaulted film. The guest may be lower between the atoms, on top of the face, or where a neighbour has filled the site, none of which is sought here, and nor is any barrier.", "known_errors": ["Our check against measurements, mostly quoted ones, had only lone atoms in pure metals, with no halogen and only two on a lattice site. It added the interstitials' zero-point energies. For the deepest H's energy against the enthalpy of solution in the bulk, in 14 cases (H), rev-vdW-DF2 was off by a mean 0.11 eV (24% of their mean size), and by 21% in the changes between them, which met our mark. The first figure is 42% in RPBE, 52% in BEEF-vdW and 23% in r²SCAN+rVV10. For the face's state against the deepest, beside the enthalpy of segregation, in 15 cases (C, S, Si and H), rev-vdW-DF2 was off by a mean 0.29 eV (23% of their mean size), and by 56% in the changes between them, which missed our mark. The first figure is 25% in RPBE, 25% in BEEF-vdW and 30% in r²SCAN+rVV10. Those on a lattice site were off by 0.70 eV (50%) and 0.75 eV (79%), against measurements that we had marked beforehand as weak.", "In random samples, the differences between a case's states and tops moved by a mean 0.01 eV (1% of their mean size) and at most 0.10 eV, in 174 cases, with two more k-points each way in rev-vdW-DF2. Lone atoms' formation energies then moved by a mean 0.01 eV (1% of their mean size) and at most 0.14 eV, in 171 cases. The Bader charges' grid wasn't tested.", "Our DFT code, a second code with its own datasets, differed on the energies between states and tops by a mean 0.02 eV (1% of their mean size) and at most 0.14 eV, in 122 cases, and in r²SCAN+rVV10 by a mean 0.02 eV (1% of their mean size) and at most 0.15 eV, in 122 cases. It didn't repeat the formation energies.", "On lattice sites, a larger slab moved those differences in rev-vdW-DF2 by a mean 0.11 eV (13% of their mean size) and at most 0.53 eV, in 18 cases, and the formation energies by a mean 0.09 eV (5% of their mean size) and at most 0.59 eV, in 20 cases.", "Between the atoms, a larger slab moved those differences in rev-vdW-DF2 by a mean 0.08 eV (4% of their mean size) and at most 0.37 eV, in 9 cases, and the formation energies by a mean 0.05 eV (4% of their mean size) and at most 0.20 eV, in 9 cases.", "With three times the starts, on the same potential, 1 of 119 states and 1 of 15 tops were new or over 0.05 eV lower."], "sites": [{"site_under_the_outermost_atoms_Å": 0.0, "the_guest_lies": "beside or over the vacancy, rather than in it", "formation_energy_eV": {"rev-vdW-DF2": 3.88, "RPBE": 4.21, "BEEF-vdW": 4.13, "r²SCAN+rVV10": 4.44, "range": "0.56 eV, 13% of their mean size", "signs": "agree"}, "energy_over_that_at_4.1_Å_eV": {"rev-vdW-DF2": -0.94, "RPBE": -0.95, "BEEF-vdW": -0.99, "r²SCAN+rVV10": -1.08, "range": "0.14 eV, 14% of their mean size", "signs": "agree"}, "in_rev-vdW-DF2": {"move_off_the_site_Å": 0.93, "height_over_the_clean_face's_outermost_atoms_Å": -0.65, "nearest_neighbours_Å": {"Co": [1.77, 1.87, 1.88, 1.99, 2.14], "Al": [2.14]}, "bader_charge_e": -0.98, "largest_move_of_a_film_atom_Å": 1.43, "it_and_its_neighbours_Å": "C 0.00 0.00 -0.65; Co 1.26 1.08 -0.04; Co -0.76 -1.65 -0.24; Co -1.60 0.92 -0.25; Co 1.05 -0.98 -2.04; Co 0.11 1.54 -2.14; Al -1.38 -0.44 -2.24"}}, {"site_under_the_outermost_atoms_Å": 2.1, "the_guest_lies": "beside or over the vacancy, rather than in it", "formation_energy_eV": {"rev-vdW-DF2": 3.96, "RPBE": 4.36, "BEEF-vdW": 4.3, "r²SCAN+rVV10": 4.47, "range": "0.51 eV, 12% of their mean size", "signs": "agree"}, "energy_over_that_at_4.1_Å_eV": {"rev-vdW-DF2": -0.86, "RPBE": -0.8, "BEEF-vdW": -0.83, "r²SCAN+rVV10": -1.04, "range": "0.24 eV, 27% of their mean size", "signs": "agree"}, "in_rev-vdW-DF2": {"move_off_the_site_Å": 1.14, "height_over_the_clean_face's_outermost_atoms_Å": -1.37, "nearest_neighbours_Å": {"Co": [1.81, 1.81, 1.89, 1.89], "Al": [2.17]}, "bader_charge_e": -0.95, "largest_move_of_a_film_atom_Å": 0.39, "it_and_its_neighbours_Å": "C 0.00 0.00 -1.37; Co 1.18 -0.95 -0.38; Co 0.32 1.48 -0.38; Co -1.48 0.89 -2.14; Co -0.60 -1.62 -2.14; Al -1.27 -0.45 0.34"}}, {"site_under_the_outermost_atoms_Å": 4.1, "the_guest_lies": "beside or over the vacancy, rather than in it", "formation_energy_eV": {"rev-vdW-DF2": 4.82, "RPBE": 5.16, "BEEF-vdW": 5.13, "r²SCAN+rVV10": 5.51, "range": "0.69 eV, 13% of their mean size", "signs": "agree"}, "in_rev-vdW-DF2": {"move_off_the_site_Å": 1.03, "height_over_the_clean_face's_outermost_atoms_Å": -3.43, "nearest_neighbours_Å": {"Co": [1.86, 1.86, 1.9, 1.9], "Al": [2.09]}, "bader_charge_e": -0.94, "largest_move_of_a_film_atom_Å": 0.28, "it_and_its_neighbours_Å": "C 0.00 0.00 -3.43; Co -1.08 1.00 -2.30; Co -0.20 -1.46 -2.30; Co 1.55 -0.85 -4.12; Co 0.67 1.64 -4.12; Al 1.38 0.49 -1.94"}}], "doubts": ["Some of these results are doubtful; see the notes after them."], "notes_on_the_results": {"doubts": ["The state at 0.0 Å has one of the film's atoms 1.4 Å off its site, so its energy includes that rearrangement."]}, "run_times": ["rev-vdW-DF2 single points on a crystal at several volumes in VASP, 2 runs (1 to 2 atoms): 338 to 364 s each on 16 vCPUs (AMD EPYC).", "RPBE single points on a crystal at several volumes in VASP, 2 runs (1 to 2 atoms): 19 to 24 s each on 16 vCPUs (AMD EPYC).", "BEEF-vdW single points on a crystal at several volumes in VASP, 2 runs (1 to 2 atoms): 347 to 388 s each on 16 vCPUs (AMD EPYC).", "r²SCAN+rVV10 single points on a crystal at several volumes in VASP, 2 runs (1 to 2 atoms): 83 to 100 s each on 16 vCPUs (AMD EPYC).", "a search with the learned potential PET-MAD, 4 runs (72 atoms): 61 to 66 s each on 16 vCPUs (AMD EPYC).", "rev-vdW-DF2 relaxation of a slab in VASP, with the learned potential PET-MAD choosing the steps, 8 runs (72 atoms): 500 to 941 s each on 16 vCPUs (AMD EPYC, Intel Xeon).", "rev-vdW-DF2 single point on a slab in VASP, with Bader's charges by critic2, 5 runs (72 atoms): 526 to 732 s each on 16 vCPUs (AMD EPYC, Intel Xeon).", "RPBE, BEEF-vdW and r²SCAN+rVV10 single points on a slab in VASP, 4 runs (72 atoms): 2,483 to 4,020 s each on 16 vCPUs (AMD EPYC).", "rev-vdW-DF2 test for spin in VASP, 4 runs (72 atoms): 4,205 to 12,194 s each on 16 vCPUs (AMD EPYC, Intel Xeon).", "rev-vdW-DF2 relaxation of a molecule, and its single points in four functionals, in VASP, 2 runs (2 to 5 atoms): 132 to 153 s each on 16 vCPUs (AMD EPYC)."]}